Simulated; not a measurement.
{"formula": "Ca2Ru2O7", "space_group": "Fd-3m", "property": "core-level shift in X-ray photoemission", "of": {"line": "Ca 2p", "reference": "calcium, in space group 225"}, "method": {"name": "r²SCAN without spin–orbit coupling, with a core electron taken out of one atom in a supercell of 88 atoms, and the valence electrons relaxed (ΔSCF). Our own script subtracts the reference crystal's result", "program": "VASP 6.6.1", "known_error": "Our only tests on magnets were ten lines of Fe, Co, Ni, NiO, Co₃Sn₂S₂, CuBi₂O₄ and VN (to which r²SCAN gives moments), of which divalent Cu's lay 1.5 eV below the measured one, and the others from 0.7 below to 0.4 above, while in ionic oxides without moments most lines were about 1 eV too high."}, "notes": ["Counted from the valence band's top, as the known error's measurements of such crystals are too, a shift tells as much of that top as of the atom's charge. Counted from the Fermi level, as most spectra are, the line would lie higher by up to that top's real distance from the conduction band. The top is r²SCAN's, whose error differs between kinds of state, so a small shift between two crystals with unlike tops may be the functional's.", "A positive shift is a higher binding energy than the reference's. The initial-state part is from the level's depth in the ground state, and the screening part is positive where the hole is screened less well than in the reference. Satellites, vibrations and surfaces are left out.", "The level's depth is from the crystal's own cell, and the screening part from two runs of the supercell with the same settings, with the hole and without. There the hole's atom is a species of its own, and the others may have softer PAW files.", "The reference was calculated at its measured structure.", "The remaining notes are on the crystal's structure and ground state.", "A real form can lie above another if it is made at high pressure or temperature. DFT can also misrank two forms, as r²SCAN puts rutile above anatase, and hcp Co above bcc.", "r²SCAN can choose the wrong magnetic order, or give one to a crystal that really has none."], "caution": "Some of these results are doubtful; see the notes after them.", "structure": {"origin_choice": 2, "cell": {"a": 10.196}, "sites": [["Ca", "16c", 0, 0, 0], ["Ru", "16d", 0.5, 0.5, 0.5], ["O", "8a", 0.125, 0.125, 0.125], ["O", "48f", 0.4311, 0.125, 0.125]], "relaxed_in": "r²SCAN", "starting_structure": "a calculated one from the Materials Project"}, "values": {"binding_energy_from_the_valence_band_top_eV": 343.46, "binding_energy_shift_eV": -2.74, "initial_state_part_eV": -4.68, "screening_part_eV": 1.95, "counted_from": "the valence band's top", "reference_counted_from": "the Fermi level"}, "ground_state": {"method": "r²SCAN", "program": "our DFT code", "energy_above_hull_meV_per_atom": 9, "magnetic_order": "antiferromagnetic"}, "notes_on_the_results": {"notes": ["The spins were started in the crystal's antiferromagnetic order. The reference, calcium, is calculated with no moments allowed, so any shift includes what the moments themselves do.", "The permittivity couldn't be calculated, so the supercell is left charged, with no correction for that. The energies may be too low by 0.1 to 0.3 eV.", "The remaining notes are on the crystal's structure and ground state.", "The crystal lies 9 meV per atom above another structure of this formula, one built by analogy with a form of Ca₂Os₂O₇, in space group Ima2.", "In its magnetic order, a distortion shifts atoms by up to 0.05 Å, which is averaged out in the structure that is given.", "Without a U, the gap in r²SCAN of a compound with moments on an open d shell can be several times too narrow.", "The ground state leaves out spin–orbit coupling, which is strong on Ru, and can change or remove the moments, and with them the order and any gap."]}, "run_times": {"this_property": ["Our DFT code, PBEsol+U DFPT permittivity and Born charges with their ground state (44 atoms, 64 k-points, 240-point k-mesh for the field's response in a reduced basis, spin-polarised): 26 min on 32 vCPUs (Intel Xeon).", "Its runs, timed or not, include those on its reference."]}}